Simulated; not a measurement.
{"formula": "Pd15Sn4Sb", "space_group": "P4/mmm", "property": "Mössbauer parameters", "of": {"nucleus": "119Sn"}, "method": {"name": "r²SCAN", "program": "dft", "known_error": "In our tests its isomer shifts missed 27 measured ones by 0.12 mm/s on average, and its splittings were typically a quarter off, and too large for tin(II)."}, "notes": ["The parameters are for atoms at rest. Velocities are for the γ ray of 23.87 keV. The splitting has the sign of eQVzz, for the excited level's tabulated quadrupole moment Q of −132 mb (Stone, IAEA, INDC(NDS)-0833, 2021). A site's number counts its element's sites in the structure's order.", "The isomer shift is against CaSnO₃ or SnO₂, from the density at the nucleus by a straight line that is fitted to the measured shifts of 27 sites. How well it ranks similar crystals hasn't been tested.", "Spin–orbit coupling is left out, which can move the gradients at and beside Sn and Sb. In our tests it moved some heavy elements' by next to nothing, and Bi's in Bi₂Se₃ by over half."], "caution": "Some of these results are doubtful; see the notes after them.", "structure": {"cell": {"a": 4.005, "c": 20.022}, "sites": [["Pd", "1a", 0, 0, 0], ["Pd", "2e", 0, 0.5, 0.5], ["Pd", "2g", 0, 0, 0.1993], ["Pd", "2g", 0, 0, 0.3998], ["Pd", "4i", 0, 0.5, 0.1], ["Pd", "4i", 0, 0.5, 0.3], ["Sn", "2h", 0.5, 0.5, 0.202], ["Sn", "2h", 0.5, 0.5, 0.4006], ["Sb", "1c", 0.5, 0.5, 0]], "relaxed_in": "r²SCAN", "starting_structure": "a calculated one from the Alexandria database"}, "values": {"sites": {"Sn1": {"isomer_shift_mm_per_s": 1.69, "quadrupole_splitting_mm_per_s": null}, "Sn2": {"isomer_shift_mm_per_s": 1.71, "quadrupole_splitting_mm_per_s": null}}, "mean_isomer_shift_mm_per_s": 1.7}, "ground_state": {"method": "r²SCAN", "program": "dft", "energy_above_hull_meV_per_atom": 7, "magnetic_order": "none"}, "notes_on_the_results": {"notes": ["At Sn1 the calculation gives a quadrupole splitting of 0.00 mm/s, from Vzz = −0.033 along c and η = 0 (a coarser mesh of k-points changes it by 0.01 mm/s), with Vzz in 10²¹ V/m². The mesh changes the quadrupole splitting by more than its size, so it isn't given as a value.", "At Sn2 the calculation gives a quadrupole splitting of 0.00 mm/s, from Vzz = +0.034 along c and η = 0 (a coarser mesh of k-points changes it by 0.01 mm/s), with Vzz in 10²¹ V/m². The mesh changes the quadrupole splitting by more than its size, so it isn't given as a value.", "By Löwdin's projections, Sn1's valence shell holds 1.43 s and 2.49 p electrons, of which the p orbital along the axis of Vzz holds 0.83 electrons, and the two across it 0.83 each on average; Sn2's valence shell holds 1.43 s and 2.48 p electrons, of which the p orbital along the axis of Vzz holds 0.83 electrons, and the two across it 0.83 each on average. These counts move charge from anions to cations, so they compare only between sites with like neighbours, and to about 0.03 electron. In our tests an imbalance of under 0.2 electron followed the gradient poorly. In a few test crystals an s electron was worth about +3.6 mm/s of shift, and a p electron −0.4."]}, "run_times": {"this_property": ["r²SCAN single point with electric field gradients, 2 runs (20 atoms): 21 s (288 k-points) and 44 s (576 k-points) on 16 vCPUs (Intel Xeon).", "r²SCAN single point (20 atoms, 676 k-points): 54 s on 16 vCPUs (Intel Xeon).", "Together these used 32 vCPU-minutes."]}}